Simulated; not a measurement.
{"formula": "ThPtH", "space_group": "P2_1/m", "property": "optical response and colour of a metal", "method": {"name": "r²SCAN", "program": "dft", "known_error": "In our tests on 21 metals, its reflectance near 633 nm missed the measured one by 4 percentage points in the median, but by 19 to 28 in copper, TiN and AuAl₂, and in an earlier test by 38 in VN."}, "notes": ["The spectrum is that of independent particles, without local fields or spin–orbit coupling. The free electrons' damping isn't calculated, but taken as 0.1 eV. The transitions between bands are smeared by 0.1 eV, and their lifetimes, which would smooth peaks and dips, are left out.", "A reflectance is a flat surface's at normal incidence, and the colour is that of its mirror reflection in daylight. They and ε are means over polarisations. The film is free-standing and has that mean ε, and the sunlight is AM1.5G. The sphere is far smaller than the wavelength, and a value for a range is a mean over photon energy. The dip is the lowest clear local minimum from 390 to 750 nm, and its place is only rough.", "The lowest plasmon is taken as the first energy at which ε₁ rises through zero with an ε₂ under 2, or under 5 if that zero is sharp. The strongest peak of energy loss can lie far higher. Over 8 eV ε₁ often grazes zero, so the plasmon can be many eV wide, and another zero could have counted. Its energy hasn't been tested against measurement."], "values": {"unscreened_plasma_energy_of_free_electrons_eV": 4.62, "least_unscreened_plasma_energy_over_polarisations_eV": 3.78, "polarisation_of_plasmon_and_onset": "in the direction in which the crystal conducts best", "lowest_plasmon_eV": 13.89, "interband_onset_eV": null, "reflectance_percent": {"450 nm": 44, "550 nm": 44, "633 nm": 43, "650 nm": 43}, "permittivity_at_633_nm": {"ε1": 5.0, "ε2": 15}, "dip_in_reflectance": {"wavelength_nm": 610, "reflectance_percent": 42}, "interband_ε2": {"0.5 eV": 35, "0.75 eV": 18, "1 eV": 12, "1.25 eV": 12, "1.5 eV": 14, "2 eV": 14, "3 eV": 16, "5 eV": 10}, "colour_CIELAB": {"L*": 72, "a*": -1, "b*": -1, "C*": 2}, "sunlight_absorbed_by_an_opaque_piece_percent": 50, "daylight_through_a_10_nm_film_percent": 30, "width_of_hyperbolic_range_eV": 0.0, "absorption_of_a_small_sphere_in_water_um2_per_um3": {"400 to 700 nm": 13, "700 to 1350 nm": 8.2}, "mean_interband_ε2_from_800_to_2500_nm": 16}, "structure": {"cell": {"a": 3.873, "b": 4.014, "c": 6.856, "beta": 102.46}, "sites": [["Th", "2e", 0.1693, 0.25, 0.2926], ["Pt", "2e", 0.3883, 0.25, 0.8594], ["H", "2e", 0.7465, 0.25, 0.5029]], "relaxed_in": "r²SCAN", "starting_structure": "a calculated one from the Alexandria database"}, "ground_state": {"method": "r²SCAN", "program": "dft", "energy_above_hull_meV_per_atom": 0, "magnetic_order": "none"}, "notes_on_the_results": {"notes": ["The free electrons' plasma energy is 4.62 eV (5.3 along b, 4.7 at 3° from a and 3.8 nearly perpendicular to the ab plane). The plasmon is given for light polarised in the direction in which the crystal conducts best. That polarisation's ε₁ first rises through zero at 1.20 eV, but with an ε₂ of 18 that is too damped to count as a plasmon. The lowest zero that is sharp, or has little loss, is the plasmon at 13.89 eV.", "Up to 8 eV, the mean ε₂ of the transitions between bands has a local peak of 16 at 3.0 eV. For light polarised in the direction in which the crystal conducts best, the ε₂ of the transitions between bands is already over 1 at 0.3 eV, the lowest energy that is looked at, so no onset is given. A clear window, in which it stays under 1 just above the plasmon, is looked for only where the plasmon lies under 5 eV.", "At 633 nm, by axis, ε is 0.20 + 21i along b, 4.1 + 7.1i at 34° from a and 11 + 15i at 47° from c. Depending on the polarisation, the reflectance runs from 29 to 55%, a contrast of 25 points by the unrounded values.", "The absorption of a small sphere of it in water has no strong, clear peak between 0.5 and 5 eV, but rises to 46 μm² per μm³ by 5 eV. The sphere's plasmon needs ε₁ near −3.5 and a small ε₂.", "From 4.42 eV to 5.43 eV, ε₁ is negative for one polarisation and positive for another, and that is the widest of several such stretches. But to count as hyperbolic it has to be larger in size than ε₂ in both, and no such range is 0.05 eV wide. Within that stretch it comes nearest at 5.07 eV, where ε is −0.84 + 8.7i nearly perpendicular to the ab plane and 1.2 + 12i at 5° from a."]}, "run_times": {"this_property": ["r²SCAN single point with independent-particle optics (6 atoms, 540 k-points, 270-point k-mesh for the optics, 98 bands, k·p interpolation between the k-points): 62 s on 4 vCPUs (AMD EPYC)."]}}